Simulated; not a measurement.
{"formula": "CsLi2Cl3", "space_group": "Pbcn", "property": "electric field gradients and quadrupole couplings", "method": {"name": "r²SCAN+rVV10", "program": "dft", "known_error": "In our tests on 74 crystals, 83 quadrupole couplings of various elements lay typically 10% from the measured ones, and within 25% four times in five, though small ones can be far off."}, "notes": ["The gradients are for atoms at rest. Vzz is the tensor's principal value of largest size. A coupling is the size of eQVzz/h, for the isotope's tabulated quadrupole moment Q (Stone, IAEA, INDC(NDS)-0833, 2021). A site's number counts its element's sites in the structure's order.", "The remaining notes are on the crystal's structure and ground state.", "The gap of a halide in r²SCAN+rVV10 is typically 25 to 35% too narrow, by our tests."], "structure": {"cell": {"a": 12.282, "b": 7.302, "c": 6.75}, "sites": [["Cs", "4c", 0, 0.1893, 0.25], ["Li", "8d", 0.1864, 0.3526, 0.7378], ["Cl", "4c", 0, 0.6786, 0.25], ["Cl", "8d", 0.2436, 0.0992, 0.5557]], "relaxed_in": "r²SCAN+rVV10", "starting_structure": "a calculated one from the Materials Project"}, "values": {"sites": {"Cs": {"Vzz_1e21_V_per_m2": -1.6, "asymmetry": 0.6, "isotope": "133Cs", "quadrupole_coupling_size_MHz": 0.133, "highest_NQR_line_MHz": 0.027}, "Li": {"Vzz_1e21_V_per_m2": 0.05, "asymmetry": 0.24, "isotope": "7Li", "quadrupole_coupling_size_MHz": 0.048, "highest_NQR_line_MHz": 0.024}, "Cl1": {"Vzz_1e21_V_per_m2": 2.41, "asymmetry": 0.44, "Vzz_axis": "along a (towards a neighbouring Li)", "isotope": "35Cl", "quadrupole_coupling_size_MHz": 4.77, "highest_NQR_line_MHz": 2.46}, "Cl2": {"Vzz_1e21_V_per_m2": -1.44, "asymmetry": 0.75, "Vzz_axis": "at 72° to its shortest bond (to Li)", "isotope": "35Cl", "quadrupole_coupling_size_MHz": 2.84, "highest_NQR_line_MHz": 1.55}}}, "ground_state": {"method": "r²SCAN+rVV10", "program": "dft", "energy_above_hull_meV_per_atom": 1, "magnetic_order": "none"}, "notes_on_the_results": {"notes": ["By Löwdin's projections, Cl1's p orbital along the axis of Vzz holds 1.89 electrons, and the two across it 1.87 each on average; Cl2's p orbital along the axis of Vzz holds 1.89 electrons, and the two across it 1.90 each on average. These counts move charge from anions to cations, so they compare only between sites with like neighbours, and to about 0.03 electron. In our tests an imbalance of under 0.2 electron followed the gradient poorly."]}, "run_times": {"this_property": ["r²SCAN+rVV10 single point with electric field gradients (24 atoms, 64 k-points): 8 s on 16 vCPUs (AMD EPYC).", "r²SCAN+rVV10 single point (24 atoms, 64 k-points): 14 s on 16 vCPUs (AMD EPYC).", "Together these used 5.9 vCPU-minutes."]}}